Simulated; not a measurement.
{"formula": "Ge0.743Sr0.257Te", "space_group": "Fm-3m", "property": "random alloy", "of": {"alloy": "Ge1-xSrxTe", "x": 0.257}, "method": {"name": "r²SCAN+rVV10 on a special quasirandom cell of 70 atoms, at 0 K and without the entropy of mixing; the gap is HSE06's without spin–orbit coupling, self-consistent on one k-point, plus what a dense mesh adds in the end members, and with degenerate band edges averaged", "program": "The DFT code, and icet 4.0 for the arrangement", "known_error": "We have no test on such alloys, and in our tests on seven alloys with a gap and no moments, whose interaction parameters were between 0 and 0.25 eV, those lay 0.03 eV from measured or fitted values on average, usually above."}, "notes": ["The distances are means over each shared site's 6 nearest atoms.", "Our list of phases has no other structure of this formula, so none was compared."], "caution": "Some of these results are doubtful; see the notes after them.", "structure": {"cell": {"a": 6.248}, "sites": [[{"Ge": 0.743, "Sr": 0.257}, "4a", 0, 0, 0], ["Te", "4b", 0.5, 0.5, 0.5]], "relaxed_in": "r²SCAN+rVV10", "starting_structure": "one between the relaxed GeTe and SrTe, both begun in the structure of GeTe, which is a calculated one from the Materials Project"}, "values": {"band_gap_eV": null, "end_members_gaps_in_this_structure_eV": {"GeTe": 0.42, "SrTe": 2.44}, "mixing_energy_meV_per_atom": 59.8, "interaction_parameter_eV_per_shared_site": 0.627, "formation_energy_eV_per_atom": -0.479, "density_g_per_cm3": 5.57, "volume_Å3_per_atom": 30.45, "volume_above_vegards_law_percent": 5.9, "mean_nearest_neighbour_distances_Å": {"Ge–Te": 3.1, "Sr–Te": 3.26}}, "ground_state": {"method": "r²SCAN+rVV10", "program": "dft", "energy_above_hull_meV_per_atom": 96}, "notes_on_the_results": {"notes": ["Its gap in HSE06 has no value. Taken as they stand, this cell's levels give 1.70 eV, but that is 0.8 eV above the line between the end members' gaps, which may come from a distortion that they weren't free to make, or from so small a cell's lack of the clusters that would narrow it.", "By a learned potential, GeTe would distort in this structure and gain 23 meV per atom. Its energy and volume leave that out, while the alloy's cell was free to distort, so the mixing energy may be too low, and the departure from Vegard's law may be the distortion's.", "Among measured and predicted phases the hull is of GeTe (R-3m) and SrTe (Fm-3m), and lies 36 meV per atom below the end members in this structure, from which the mixing energy is taken.", "The structure is the supercell's average, in GeTe's symmetry, and the atoms lie up to 0.50 Å from its sites. A learned potential took the relaxation's first steps, and DFT finished it.", "The formation energy is relative to fcc Sr (ferromagnetic in r²SCAN+rVV10, unlike the real metal; the moments lower it by about 8 meV per atom), diamond Ge and trigonal Te."]}, "run_times": {"this_property": ["r²SCAN+rVV10 single point, 7 runs (2 atoms): from 3 s (6×6×6 k-mesh, spin-polarised) to 6 s (280 k-points) on 4 vCPUs (AMD EPYC), summing to 34 s.", "r²SCAN+rVV10 relaxation, 5 runs (2 atoms): from 3 s (7×7×7 k-mesh, 4 steps) to 7 s (4×4×4 k-mesh, 6 steps) on 4 vCPUs (AMD EPYC), summing to 26 s.", "r²SCAN+rVV10 relaxation (70 atoms, 2×2×2 k-mesh, 7 steps): 2.1 min on 16 vCPUs (AMD EPYC).", "r²SCAN+rVV10 single point with band energies, 11 runs (2 atoms): from 2 s (432 k-points, bands at 34 k-points) to 6 s (5×5×5 k-mesh, bands at 47 k-points) on 4 vCPUs (AMD EPYC), summing to 39 s.", "r²SCAN+rVV10 single point with band energies (70 atoms, 1 k-point, bands at 31 k-points): 3.9 min on 16 vCPUs (AMD EPYC).", "r²SCAN+rVV10+SOC single point with band energies, 3 runs (2 atoms): from 5 s to 6 s (both of those: 35 k-points, bands at 7 k-points) on 4 vCPUs (AMD EPYC), summing to 17 s.", "r²SCAN+rVV10+SOC single point with band energies (70 atoms, 1 k-point, bands at 2 k-points): 2.2 min on 16 vCPUs (AMD EPYC).", "The learned potential PET-MAD, first guess at the structure, which DFT may not use (2 atoms): 12 s on 4 vCPUs (AMD EPYC).", "The learned potential PET-MAD, relaxations of the shaken end members, with the choice of their supercell (70 atoms): 57 s on 4 vCPUs (AMD EPYC).", "HSE06 single point with band energies, 4 runs (2 atoms, bands at 7 k-points): from 7 s (5×5×5 k-mesh) to 10 s (7×7×7 k-mesh) on 16 vCPUs (AMD EPYC), summing to 33 s.", "icet and the learned potential PET-MAD, search for a special quasirandom structure, and its relaxation to start DFT from (70 atoms): 89 s on 4 vCPUs (AMD EPYC).", "HSE06 single point with unfolded bands (70 atoms, 1 k-point, bands at 4 k-points): 27 min on 32 vCPUs (AMD EPYC).", "Together these used 17 vCPU-hours.", "Of these, the runs added for a random alloy's supercell (methods run: r²SCAN+rVV10, a learned potential, HSE06, r²SCAN+rVV10+SOC) used 17 vCPU-hours.", "A calculation may also rest on runs that weren't added for it.", "Its runs, timed or not, include those on its pure end members."]}}